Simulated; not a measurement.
{"title": "Diffusion of K through Hf, by vacancies", "series": ["Guests in Hf, on the host's site", "K in elemental metals, on the host's site"], "method": "Plane-wave PAW DFT in our DFT code, in a neutral periodic cell of the ideal crystal, of fixed size, at 0 K, with no zero-point energy or spin–orbit coupling. The learned potential PET-MAD-S 1.6 proposed starting structures, and gives none of the values. r²SCAN relaxed them with quicker settings: a 2×2×2 k-mesh, a smearing of 0.2 eV, coarser grids, larger cores for a host's late metals, and plane waves that fade out around 390 eV. r²SCAN's energies are single points at those structures, on a 5×5×5 mesh (interpolated from a coarser one) with that cutoff at 390 eV and a search for lower electronic and magnetic states, and are extrapolated from a smearing of 0.1 eV to none. PBEsol, RPBE and optB86b-vdW gave single points on the coarse mesh, with spin only where r²SCAN has moments and with those structures stretched to each one's own lattice, and take r²SCAN's correction for the mesh.", "search": "The potential found 7 forms and tried 55 paths between them. r²SCAN then made 8 relaxations, screened the saddles that could matter by single points, and made 8 climbing-image elastic bands, from bent starts. No saddle's vibrations were calculated. The search allows one vacancy, within 5.7 Å of the guest, and at most one host atom on a wrong site, so it leaves out clusters of vacancies. This is diffusion through the perfect lattice, while in a real film grain boundaries are often much faster.", "definitions": "The migration barrier is the highest saddle of the lowest path found on which the guest can travel without end, over the defect's lowest form. The pair has to travel as a whole, so the vacancy must also get round the guest, or leave it and come back. A binding energy is positive where the two attract. The activation energies are the highest saddle over the lone guest on its site, with and without the cost of making the vacancy, and hold at low temperature while few guests are paired. But where a vacancy costs less than the binding energy, most guests on these sites are paired in equilibrium, so the one with equilibrium vacancies counts from the pair, and equals the migration barrier. Clusters aren't allowed for. A guest that prefers another sort of site has to pay that difference too. A removed host atom joins the host. A relaxation volume is by how much the defect would swell the crystal at a fixed shape (which the bulk modulus also assumes), and directions are on the conventional cell's three axes.", "known_errors": "Against measurements, the main method's activation energies were 7% off on average (0.23 eV, and at worst 32% too low, for Pt in Pt) for self-diffusion in 9 metals, and 6% off on average (0.22 eV, and at worst 17% too high, for Al in Zr) for 14 solutes in Ni, W, Ti and Zr. Differences between guests in one host were off by 0.28 eV, which is 74% of their mean size, and 10 of the 11 over 0.3 eV had the right sign. That misses our mark for the differences. The barrier wasn't checked apart from the other terms. In tests, a final mesh 1.6 times as dense moved 9 barriers by 0.01 eV on average (0.4% of their size, and 0.03 eV at most), and 21 vacancies' formation energies by 0.03 eV on average (1.4% of their size, and 0.13 eV at most). Cells of twice the size moved 14 barriers by 0.09 eV on average (3.0% of their size, and 0.39 eV at most), and 12 vacancies' formation energies by 0.07 eV on average (2.3% of their size, and 0.29 eV at most). VASP in our DFT code's place moved 7 barriers by 0.01 eV on average (0.3% of their size, and 0.02 eV at most), and 4 vacancies' formation energies by 0.01 eV on average (0.3% of their size, and 0.02 eV at most). The search can miss a lower path or form. Of 53 routes that a test searched again, twice as hard and with other potentials, 4 ended with a saddle or a resting form over 0.1 eV lower, and 2 with one that much higher, by up to 23% of the barrier. Binding energies are less sure in proportion. The denser mesh moved 7 of them by 0.03 eV on average (9% of their size, and 0.06 eV at most), and the larger cells moved 10 by 0.04 eV (10%, and 0.14 eV at most).", "host": {"name": "Hf", "structure": "hexagonal close-packed", "space_group": "P6_3/mmc (194)", "r²SCAN lattice constants, Å": [3.199, 3.199, 5.047], "r²SCAN bulk modulus, GPa": 110, "supercell": "96 sites, at least 12.79 Å from their images"}, "values": {"migration barrier, eV": {"r²SCAN": 1.37, "PBEsol": 1.21, "RPBE": 1.24, "optB86b-vdW": 1.19}, "vacancy's formation energy, eV": {"r²SCAN": 2.52, "PBEsol": 2.35, "RPBE": 2.24, "optB86b-vdW": 2.32}, "activation energy with equilibrium vacancies, eV": {"r²SCAN": 3.15, "PBEsol": 2.95, "RPBE": 2.84, "optB86b-vdW": 2.92}, "binding energy of the lowest pair, eV": {"r²SCAN": 0.73, "PBEsol": 0.61, "RPBE": 0.64, "optB86b-vdW": 0.59}, "activation energy at a fixed concentration of vacancies, eV": {"r²SCAN": 0.63, "PBEsol": 0.59, "RPBE": 0.6, "optB86b-vdW": 0.6}, "r²SCAN binding energy of a pair 5.54 Å apart, partly with the quicker settings, eV": 0.0, "the path's highest hop that moves the guest": {"in which": "an atom of Hf moves 3.09 Å", "its top over the lowest pair, eV": {"r²SCAN": 1.37, "PBEsol": 1.21, "RPBE": 1.24, "optB86b-vdW": 1.19}}, "directions": "That barrier is for travel in all three dimensions.", "agreement": "r²SCAN, PBEsol, RPBE and optB86b-vdW put the migration barrier from 1.19 to 1.37 eV, a spread of 13% of r²SCAN's value."}, "rates": {"about": "Each is log₁₀ of a rate in s⁻¹, as ν exp(−E/kT) with that functional's energy. ν is 1.9 THz, the frequency in a sine-shaped well of the limiting hop's r²SCAN height, length and mass. That leaves out the entropy and the number of equivalent hops, which can add two or more decades, and an error of 0.1 eV is 0.75 decades at 400 °C.", "one pair's passages over the highest saddle": {"100 °C": {"r²SCAN": -6.2, "PBEsol": -4.0, "RPBE": -4.5, "optB86b-vdW": -3.8}, "400 °C": {"r²SCAN": 2.0, "PBEsol": 3.3, "RPBE": 3.0, "optB86b-vdW": 3.4}, "800 °C": {"r²SCAN": 5.9, "PBEsol": 6.6, "RPBE": 6.5, "optB86b-vdW": 6.7}}, "one guest atom's, with equilibrium vacancies": {"100 °C": {"r²SCAN": -30.3, "PBEsol": -27.5, "RPBE": -26.1, "optB86b-vdW": -27.2}, "400 °C": {"r²SCAN": -11.3, "PBEsol": -9.8, "RPBE": -9.0, "optB86b-vdW": -9.6}, "800 °C": {"r²SCAN": -2.5, "PBEsol": -1.5, "RPBE": -1.1, "optB86b-vdW": -1.4}}}, "the lowest form, in r²SCAN": {"form": "The guest lies off the sites, 1.01 Å from the nearest. Empty sites: Hf (1.0 Å from the guest), Hf (2.1 Å from the guest).", "guest's nearest atoms' distances, Å": {"Hf": [3.0, 3.0, 3.03, 3.03, 3.42, 3.42, 3.6, 3.79, 3.79, 3.86, 3.86]}, "guest's moment, μB": 0.0, "relaxation volume, Å³": 1.0, "atoms around the guest (x y z from it, Å)": "Hf -2.28 -0.69 1.83; Hf -0.54 2.32 1.83; Hf 2.87 0.32 -0.93; Hf 1.16 -2.64 -0.93; Hf 1.15 3.11 -0.84; Hf -2.12 -2.55 -0.84; Hf 1.16 -0.67 -3.34; Hf -3.69 0.29 -0.81"}, "the highest saddle, in r²SCAN": {"on a hop in which": "an atom of Hf moves 3.09 Å", "that atom's nearest atoms' distances, Å": {"Hf": [2.78, 2.97, 3.06, 3.1, 3.17, 3.2, 3.5, 3.5], "K": [3.59]}, "guest's nearest atoms' distances, Å": {"Hf": [3.09, 3.11, 3.16, 3.19, 3.29, 3.32, 3.33, 3.4, 3.42, 3.42, 3.44, 3.59]}, "guest's moment, μB": 0.01, "relaxation volume, Å³": 0.6, "atoms around the guest (x y z from it, Å)": "Hf -0.12 2.03 2.32; Hf -1.85 -0.89 2.34; Hf 1.48 -2.78 -0.24; Hf 3.16 0.27 -0.36; Hf -1.81 -2.74 -0.27; Hf 1.50 -0.87 -2.84; Hf 1.47 2.98 -0.27; Hf -1.79 2.88 -0.26; Hf -0.16 1.98 -2.79; Hf -1.80 -0.84 -2.79; Hf -3.43 0.10 -0.25"}, "path": {"about": "Energies here are r²SCAN's with the quicker settings, over form A, which is the lowest with the final ones. These hops can be repeated without end, and each round advances the guest by 2.52 Å along [0 0 1] on average.", "forms": {"A": {"energy, eV": 0.0, "form": "The guest lies off the sites, 1.01 Å from the nearest. Empty sites: Hf (1.0 Å from the guest), Hf (2.1 Å from the guest)."}, "B": {"energy, eV": 0.75, "form": "The guest is on a site of Hf, 0.02 Å from its centre. Empty site: Hf (5.5 Å from the guest)."}, "C": {"energy, eV": 0.1, "form": "The guest lies off the sites, 0.7 Å from the nearest. Empty sites: Hf (0.7 Å from the guest), Hf (2.5 Å from the guest)."}}, "hops": [{"from": "A", "to": "B", "in which": "an atom of Hf moves 3.09 Å", "top, eV": 1.34}, {"from": "B", "to": "C", "in which": "an atom of Hf moves 3.02 Å", "top, eV": 1.29}, {"from": "C", "to": "B", "in which": "an atom of Hf moves 3.02 Å", "top, eV": 1.29}, {"from": "B", "to": "A", "in which": "an atom of Hf moves 3.09 Å", "top, eV": 1.34}, {"from": "A", "to": "A", "in which": "the guest moves 1.1 Å", "top, eV": 0.01}]}, "run_times": ["r²SCAN relaxation of the perfect supercell, in our DFT code (96 atoms): 105 s on 16 vCPUs (AMD EPYC).", "r²SCAN single points at the full cutoff, on the fine mesh with a search for lower electronic states, and on the coarse mesh, in our DFT code, 2 runs (95 to 96 atoms): 1,105 to 1,167 s each on 32 vCPUs (AMD EPYC).", "single points in PBEsol, RPBE, optB86b-vdW, in our DFT code, 2 runs (95 to 96 atoms): 333 to 343 s each on 8 vCPUs (AMD EPYC).", "relaxations of a reference crystal or molecule in each functional, in our DFT code, 4 runs (2 atoms): 7 to 15 s each on 8 vCPUs (AMD EPYC).", "a search for forms and paths with the learned potential PET-MAD-S 1.6, which only proposes structures (95 atoms): 435 s on 8 vCPUs (AMD EPYC).", "a stretch of the search for the lowest path, which is many r²SCAN relaxations and elastic bands, in our DFT code (95 atoms): 341 s on one H100.", "r²SCAN single points at the full cutoff, on the fine mesh with a search for lower electronic states, and on the coarse mesh, in our DFT code, 7 runs (95 to 96 atoms): 51 to 114 s each on one H100.", "single points in PBEsol, RPBE, optB86b-vdW, in our DFT code, 2 runs (95 to 96 atoms): 16 to 98 s each on one H100.", "a search for single sites' forms with the learned potential PET-MAD-S 1.6, which only proposes structures, 2 runs (95 to 96 atoms): 39 to 109 s each on 4 vCPUs (AMD EPYC, Intel Xeon).", "r²SCAN relaxations of one site, in our DFT code, 2 runs (95 to 96 atoms): 364 to 388 s each on 8 vCPUs (AMD EPYC, AMD EPYC 9755)."]}